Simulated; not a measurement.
{"formula": "Zr2Co", "space_group": "Cmcm", "property": "electric field gradients and quadrupole couplings", "method": {"name": "r²SCAN", "program": "dft", "known_error": "In our tests on 74 crystals, 83 quadrupole couplings of various elements lay typically 10% from the measured ones, and within 25% four times in five, though small ones can be far off."}, "notes": ["The gradients are for atoms at rest. Vzz is the tensor's principal value of largest size. A coupling is the size of eQVzz/h, for the isotope's tabulated quadrupole moment Q (Stone, IAEA, INDC(NDS)-0833, 2021). A site's number counts its element's sites in the structure's order.", "The remaining notes are on the crystal's structure and ground state.", "r²SCAN puts the magnetic metals Cr, Fe and Co too low in energy beside many of their compounds, so one that has been made can seem unstable, most of all where that element is among its competing phases."], "caution": "Some of these results are doubtful; see the notes after them.", "values": {"sites": {"Zr1": {"Vzz_1e21_V_per_m2": 7.25, "asymmetry": 0.06, "isotope": "91Zr", "quadrupole_coupling_size_MHz": 30.9, "highest_NQR_line_MHz": 9.25}, "Zr2": {"Vzz_1e21_V_per_m2": 1.21, "asymmetry": 0.45, "isotope": "91Zr", "quadrupole_coupling_size_MHz": 5.17, "highest_NQR_line_MHz": 1.49}, "Co": {"Vzz_1e21_V_per_m2": 7.25, "asymmetry": 0.62, "Vzz_axis": "along a", "isotope": "59Co", "quadrupole_coupling_size_MHz": 73.7, "highest_NQR_line_MHz": 15.1}}}, "structure": {"cell": {"a": 3.331, "b": 10.927, "c": 6.217}, "sites": [["Zr", "4a", 0, 0, 0], ["Zr", "4c", 0, 0.2875, 0.25], ["Co", "4c", 0, 0.6149, 0.25]], "relaxed_in": "r²SCAN", "starting_structure": "a calculated one from the Alexandria database"}, "ground_state": {"method": "r²SCAN", "program": "dft", "energy_above_hull_meV_per_atom": 66, "magnetic_order": "none"}, "notes_on_the_results": {"notes": ["By Löwdin's projections, Co's d orbitals hold 7.93 electrons, and dxy + dx²−y² − (dxz + dyz)/2 − dz² is +0.01, with z along the axis of Vzz. These counts move charge from anions to cations, so they compare only between sites with like neighbours, and to about 0.03 electron. A positive imbalance makes Vzz more positive, but uneven p orbitals, which aren't counted, often outweigh it.", "At Zr1 and Zr2, a coarser mesh of k-points may change the gradient by up to a quarter, or by 0.04 × 10²¹ V/m² where it is small.", "The remaining notes are on the crystal's structure and ground state.", "Another structure of this formula, a measured one (COD 1524514) in space group I4/mcm, lies 14 meV per atom below the crystal."]}, "run_times": {"this_property": ["r²SCAN single point with electric field gradients (6 atoms, 3,888 k-points): 36 s on 16 vCPUs (Intel Xeon).", "r²SCAN single point with electric field gradients (6 atoms, 1,600 k-points): 69 s on 4 vCPUs (Intel Xeon).", "r²SCAN single point (6 atoms, 750 k-points): 48 s on 4 vCPUs (Intel Xeon).", "Together these used 17 vCPU-minutes."]}}